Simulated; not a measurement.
{"formula": "SnSeS", "space_group": "P6_3mc", "property": "effective masses", "method": {"name": "r²SCAN+rVV10 without spin–orbit coupling or phonons, as the bare bands' conductivity masses, averaged over each edge's carriers at 300 K", "program": "The DFT code and BoltzTraP2 26.3.1", "known_error": "In our tests against HSE06 with spin–orbit coupling, r²SCAN's mean masses were 8% off for the electrons of 12 semiconductors and 13% off for the holes of nine, which were mostly too light."}, "notes": ["A carrier's mass is the harmonic mean over directions.", "The distance to the next band is the least at one k-point, among the states within 0.1 eV of the edge.", "Spin–orbit coupling on its heavy atoms can change the masses markedly.", "Coordinates of k are in the reciprocal axes of the conventional cell.", "The remaining notes are on the crystal's structure and ground state.", "With spin–orbit coupling a gap in r²SCAN+rVV10 is usually too narrow, so it needn't be nearer the real one than the gap without."], "caution": "The crystal's structure or ground state is in some doubt; see the notes after the results.", "values": {"electron_mass_mₑ": 0.35, "electron_masses_by_direction_mₑ": {"in the ab plane": 0.31, "along c": 0.47}, "electron_density_of_states_mass_mₑ": 0.82, "effective_density_of_conduction_states_at_300_K_per_cm3": 1.9e+19, "conduction_bottom_at": "M", "distance_to_the_next_conduction_band_eV": 0.33, "hole_mass_mₑ": 1.5, "hole_masses_by_direction_mₑ": {"in the ab plane": 1.2, "along c": 3.1}, "hole_density_of_states_mass_mₑ": 5.8, "effective_density_of_valence_states_at_300_K_per_cm3": 3.5e+20, "valence_top_at": "near k = (0.1, 0, 0)", "distance_to_the_next_valence_band_eV": 0.0}, "structure": {"cell": {"a": 3.745, "c": 12.157}, "sites": [["Sn", "2b", "1/3", "2/3", 0], ["Se", "2a", 0, 0, 0.131], ["S", "2b", "1/3", "2/3", 0.3809]], "relaxed_in": "r²SCAN+rVV10", "starting_structure": "a calculated one from the Open Quantum Materials Database"}, "ground_state": {"method": "r²SCAN+rVV10", "program": "dft", "energy_above_hull_meV_per_atom": 13, "magnetic_order": "none"}, "notes_on_the_results": {"notes": ["The remaining notes are on the crystal's structure and ground state.", "Another structure of this formula, one from OQMD in space group Pmn2_1, lies 8 meV per atom below the crystal.", "At its size, the gap in r²SCAN+rVV10 is typically 20 to 40% too narrow, by our tests, and can be under half the real one."]}, "run_times": {"this_property": ["r²SCAN+rVV10 single point with band energies, 3 runs (6 atoms, 72 k-points): from 5 s (bands at 1 k-point) to 10 s (bands at 48 k-points) on 4 vCPUs (AMD EPYC), summing to 24 s.", "r²SCAN+rVV10 single point with band energies, 4 runs (6 atoms, 72 k-points): from 7 s (bands at 194 k-points) to 12 s (bands at 320 k-points) on 16 vCPUs (AMD EPYC), summing to 36 s.", "BoltzTraP2, band interpolation and Boltzmann transport (6 atoms, 7 bands, 476 irreducible k-points): 55 s on 4 vCPUs (AMD EPYC).", "Together these used 15 vCPU-minutes."]}}